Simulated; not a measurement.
{"formula": "Zr2CoSn2", "space_group": "C2/m", "property": "relaxed structure and formation energy", "method": {"name": "r²SCAN", "program": "dft", "known_error": "On magnetic metals in our tests, it missed measured formation enthalpies by 0.08 eV per atom and volumes by 2% on average. Its competing phases and elements may have used any of our builds. Put on one zero, their energies agreed within 0.13 meV per atom in nine of ten, but about one magnetic run in fifty ended in another state."}, "notes": ["A learned potential took the relaxation's first steps, and DFT finished it. No distortion of lower symmetry was looked for, except any that an order of spins or orbitals brings, so the crystal may be unstable against one.", "The values with spin–orbit coupling rest on a further run, with no atom moved and the spins started along c. All the others leave it out.", "The hull is built from a list of measured and predicted phases of these elements, in the same method. Most of those were relaxed by a learned potential and then loosely by DFT, which in a few left the potential's cell as it was.", "In our tests the cohesive energies of 22 transition metals missed by 0.4 eV per atom on average, and a compound carries its elements' errors in proportion.", "The states at the Fermi level are averaged over about 0.1 eV.", "A label such as Zr1 counts that element's sites, in the structure's order.", "The formation energy is relative to ω-Zr (lower in r²SCAN than its usual form), ferromagnetic fcc Co (lower in r²SCAN than its usual form) and grey Sn.", "Our list of phases has no other structure of this formula, so none was compared.", "r²SCAN puts the magnetic metals Cr, Fe and Co too low in energy beside many of their compounds, so one that has been made can seem unstable, most of all where that element is among its competing phases. In our tests, the formation energies of CoSb, Co₂P, Zr₂Co, HfCo₂, FeGe, FeSi and Cr₃Si lay about 0.1 to 0.2 eV per atom above measured ones, but those of Pt's alloys with Cr or Fe (CrPt₃, FePt, FePt₃ and Fe₃Pt) lay about as far below. r²SCAN puts grey tin, the reference for Sn, about 0.1 eV per atom too far below white tin, the metal (against the real difference in Mehl et al., arXiv:2010.07168). So a metal's formation energy can be about 0.1 eV too high for each Sn atom, as our fit to measured intermetallics also finds, with a wide scatter. That changes its energy above the hull only where elemental Sn is a competing phase.", "r²SCAN can give a metal moments that are too large, or that the real one lacks, and can choose the wrong order."], "caution": "Some of these results are doubtful; see the notes after them.", "structure": {"cell": {"a": 10.417, "b": 4.132, "c": 10.452, "beta": 116.37}, "sites": [["Zr", "4i", 0.0148, 0, 0.1733], ["Zr", "4i", 0.1825, 0, 0.6273], ["Co", "4i", 0.2846, 0, 0.1863], ["Sn", "4i", 0.3397, 0, 0.9507], ["Sn", "4i", 0.4567, 0, 0.6145]], "relaxed_in": "r²SCAN", "before_relaxation": {"source": "a calculated one from the Alexandria database", "space_group": "C2/m", "cell": {"a": 10.446, "b": 4.141, "c": 10.478, "beta": 116.7}, "sites": [["Zr", "4i", 0.021, 0, 0.1753], ["Zr", "4i", 0.18, 0, 0.6286], ["Co", "4i", 0.2879, 0, 0.1849], ["Sn", "4i", 0.3394, 0, 0.9537], ["Sn", "4i", 0.4534, 0, 0.6141]]}}, "values": {"formation_energy_eV_per_atom": -0.441, "energy_above_hull_meV_per_atom": 75, "cohesive_energy_eV_per_atom": 4.97, "band_gap_eV": 0.0, "states_at_fermi_level_per_eV_per_atom": 0.39, "unenhanced_sommerfeld_coefficient_mJ_per_K2_per_mol_of_atoms": 0.91, "density_g_per_cm3": 7.89, "volume_Å3_per_atom": 20.16, "magnetic_order": "antiferromagnetic", "kind_of_order_is_decided_in_this_method": true, "net_moment_μB_per_formula_unit": 0.0, "formation_energy_with_spin_orbit_eV_per_atom": -0.443, "band_gap_with_spin_orbit_eV": 0.0, "states_at_fermi_level_with_spin_orbit_per_eV_per_atom": 0.39, "dimensions_of_bonding": 3, "is_polar": false, "nearest_neighbours_Å": {"Co–Sn": 2.52, "Zr–Co": 2.75}, "neighbours": {"Zr1": "3 Co (1 at 2.75 and 2 at 3.21 Å), 7 Sn at 2.95 to 3.33 Å and 4 Zr (1 at 3.50, 1 at 3.52 and 2 at 3.57 Å)", "Zr2": "2 Co at 2.76 Å, 6 Sn at 2.92 to 3.09 Å and 4 Zr (1 at 3.52, 1 at 3.54 and 2 at 3.57 Å)", "Co": "4 Sn (2 at 2.52, 1 at 2.57 and 1 at 2.77 Å) and 5 Zr (1 at 2.75, 2 at 2.76 and 2 at 3.21 Å)", "Sn1": "3 Co (2 at 2.52 and 1 at 2.77 Å), 3 Sn (1 at 3.03 and 2 at 3.25 Å) and 6 Zr at 3.03 to 3.33 Å", "Sn2": "1 Co at 2.57 Å, 1 Sn at 2.91 Å and 7 Zr at 2.92 to 3.09 Å"}, "lowest_mixture_of_other_formulas": [{"formula": "Zr5Sn4", "space_group": "P6_3/mcm", "share_of_atoms": 0.45, "formation_energy_eV_per_atom": -0.65, "structure_is_from": "the Materials Project"}, {"formula": "Co2ZrSn", "space_group": "Fm-3m", "share_of_atoms": 0.4, "formation_energy_eV_per_atom": -0.396, "structure_is_from": "the Materials Project"}, {"formula": "ZrSn2", "space_group": "Fddd", "share_of_atoms": 0.15, "formation_energy_eV_per_atom": -0.434, "structure_is_from": "the Materials Project"}], "energy_above_that_mixture_meV_per_atom": 75}, "notes_on_the_results": {"notes": ["The relaxed crystal is itself among the listed phases, one built by analogy with a form of Zr₂CoSi₂.", "A non-collinear magnetic order, of which none was calculated, is likely to be lower."]}, "run_times": {"relaxation_and_ground_state": ["The learned potential PET-OMat, first guess at the structure, which DFT may not use (10 atoms): 8 s on 4 vCPUs (AMD EPYC).", "r²SCAN single point, 2 runs (10 atoms): 16 s (240 k-points, light settings) and 17 s (64 k-points, spin-polarised) on 4 vCPUs (AMD EPYC).", "r²SCAN single point, 19 runs (spin-polarised): from 11 s (10 atoms, 240 k-points, light settings) to 2.1 min (40 atoms, 128 k-points) on 16 vCPUs (AMD EPYC), summing to 10 min.", "r²SCAN relaxation, 3 runs (spin-polarised): from 35 s (20 atoms, 108 k-points, 6 steps) to 3.0 min (40 atoms, 60 k-points, 6 steps) on 16 vCPUs (AMD EPYC), summing to 4.2 min.", "r²SCAN single point with band energies (20 atoms, 256 k-points, bands at 168 k-points, spin-polarised): 86 s on 16 vCPUs (AMD EPYC).", "r²SCAN single point with density of states (20 atoms, 60 k-points, 480-point k-mesh for the density of states, spin-polarised): 45 s on 16 vCPUs (AMD EPYC).", "r²SCAN+SOC single point with density of states (20 atoms, 60 k-points, 480-point k-mesh for the density of states): 2.2 min on 16 vCPUs (AMD EPYC).", "Together these used 5.0 vCPU-hours."]}}